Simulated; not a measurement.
{"formula": "Sr2Mn3Bi2O2", "space_group": "I4/mmm", "property": "altermagnetism and spin splitting", "method": {"name": "r²SCAN", "program": "dft", "known_error": "Its classing of a given order agreed with a second analysis for all 137 antiferromagnets in our tests, so it is as sure as the calculated order and structure."}, "notes": ["The values leave out spin–orbit coupling.", "The remaining notes are on the crystal's structure and ground state.", "r²SCAN can give a metal moments that are too large, or that the real one lacks, and can choose the wrong order.", "r²SCAN's large moments on Mn made several metals' volumes over 5% too large in our tests."], "caution": "The crystal's structure or ground state is in some doubt; see the notes after the results.", "structure": {"cell": {"a": 4.264, "c": 20.61}, "sites": [["Sr", "4e", 0, 0, 0.4226], ["Mn", "2a", 0, 0, 0], ["Mn", "4d", 0, 0.5, 0.25], ["Bi", "4e", 0, 0, 0.1623], ["O", "4c", 0, 0.5, 0]], "relaxed_in": "r²SCAN", "starting_structure": "a calculated one from the Materials Project"}, "values": {"is_altermagnet": false, "largest_spin_moment_within_a_sphere_μB": 4.13}, "ground_state": {"method": "r²SCAN", "program": "dft", "energy_above_hull_meV_per_atom": 4, "magnetic_order": "antiferromagnetic"}, "notes_on_the_results": {"notes": ["In the calculated order, spins are opposed in all of the Mn2–Mn2 pairs at 3.02 Å and in none of the Mn1–Mn1 pairs at 4.26 Å. An element's sites are numbered as they come in the structure. The real crystal's pattern can be another.", "It isn't an altermagnet, since a translation takes one spin's atoms to the other's, which makes the two spins' bands the same at every k-point. None of the orders that were searched is one.", "The remaining notes are on the crystal's structure and ground state.", "In its magnetic order, a distortion strains the crystal by up to 0.3%, which is averaged out in the structure that is given.", "The ground state's bands, in r²SCAN, touch or overlap only slightly, and that functional can close a real gap."]}}